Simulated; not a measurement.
{"formula": "Pa2ICl8", "space_group": "C2/m", "property": "magnetic ground state among collinear orders", "method": {"name": "r²SCAN+rVV10", "program": "dft", "known_error": "On compounds of Ce, Yb and the actinides in our tests, it told rightly whether a magnet has a net moment or is an antiferromagnet in 29 of 41, and gave moments to 30 of 43 that have no magnetic order. Its competing phases and elements may have used any of our builds. Put on one zero, their energies agreed within 0.13 meV per atom in nine of ten, but about one magnetic run in fifty ended in another state."}, "notes": ["The moments are spins alone, and a site's is that within a sphere whose radius is about 0.4 of its atom's shortest bond.", "The values with spin–orbit coupling rest on a further run, with no atom moved and the spins started along c. All the others leave it out.", "Few compounds of Pa have been made, so a missing competing phase is likelier than usual.", "A partly filled 5f shell has several states in r²SCAN, and a calculation can end in one that is up to 0.1 eV per atom above the lowest, with another gap and another ranking of the magnetic orders.", "The moments on protactinium are the spins alone, without the orbital moment, which opposes the spin and is usually as large or larger. The real moments on protactinium, and their order, may be quite different, or they may vanish.", "r²SCAN puts the filled 5f levels of protactinium too high and the empty ones too low, so the real gap may be much wider than r²SCAN's, as it was by 1.5 to 2 eV in our tests of three dioxides.", "With spin–orbit coupling a gap in r²SCAN+rVV10 is usually too narrow, so it needn't be nearer the real one than the gap without."], "caution": "Some of these results are doubtful; see the notes after them.", "structure": {"cell": {"a": 7.428, "b": 11.282, "c": 9.377, "beta": 100.5}, "sites": [["Pa", "4i", 0.1395, 0, 0.7088], ["I", "2a", 0, 0, 0], ["Cl", "4i", 0.2145, 0, 0.4397], ["Cl", "4i", 0.4732, 0, 0.8127], ["Cl", "8j", 0.1266, 0.222, 0.7029]], "relaxed_in": "r²SCAN+rVV10", "starting_structure": "a calculated one from the Alexandria database"}, "values": {"magnetic_order": "ferromagnetic", "kind_of_order_is_decided_in_this_method": false, "net_moment_μB_per_formula_unit": 1.0, "magnetisation_T": 0.03, "site_moments_μB": {"Pa": 0.43}, "with_spin_orbit": {"sizes_of_spin_moments_μB": {"Pa": 0.37}, "net_spin_moment_μB_per_formula_unit": 0.81}, "without_it_on_the_same_k_points": {"sizes_of_spin_moments_μB": {"Pa": 0.43}, "net_spin_moment_μB_per_formula_unit": 1.0}, "list_of_orders": [{"order": "spins opposed in none of the Pa–Pa pairs at 4.08 Å, none at 6.18 Å and half at 6.75 Å", "energy_meV_per_magnetic_atom": 0.0}, {"order": "parallel spins", "energy_meV_per_magnetic_atom": 0}, {"order": "spins opposed in none of the Pa–Pa pairs at 4.08 Å, none at 6.18 Å and all at 6.75 Å", "energy_meV_per_magnetic_atom": 0.0}, {"order": "spins opposed in none of the Pa–Pa pairs at 4.08 Å, all at 6.18 Å and half at 6.75 Å", "energy_meV_per_magnetic_atom": 0.5}]}, "ground_state": {"method": "r²SCAN+rVV10", "program": "dft", "energy_above_hull_meV_per_atom": 96}, "notes_on_the_results": {"notes": ["By their coarse meshes of k-points, the list's energies can be several meV off.", "The lowest orders that were compared lie within 1 meV per magnetic atom of each other, so in this method the crystal would order only below about 10 K, if at all, unless other pairs of spins couple more strongly.", "The magnetic order is undecided, since the lowest states are too close to rank with confidence. One of them has opposed spins and no net moment, and the values are for another. The pairs that I bridges at over 140° are Pa–I–Pa at 6.18 Å (180°).", "This is the lowest state found from 19 collinear starts. The list's distances and energies, per Pa, are from rougher runs with fewer k-points, on the structure relaxed from parallel spins. With the full k-points, and relaxed only where that promised a gain, the best other state lies within 0.1 meV per Pa of it. In the rougher runs, an opposed order at +0.5 meV per Pa has a gap in r²SCAN+rVV10 that is 0.11 eV wider than parallel spins'. The list leaves out further states, from +0.5 up."]}}